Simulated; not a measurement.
{"formula": "BeGeN2", "space_group": "I-42d", "property": "dielectric response", "method": {"name": "r²SCAN perturbation theory, at 0 K", "program": "dft", "known_error": "In our tests against measurements, in r²SCAN, electronic permittivities of main-group and closed-shell compounds were typically 4% too high (65 crystals), and static ones under 20 were 4% off (85, mostly measured at room temperature)."}, "notes": ["The indices and the reflectance, at normal incidence, hold well below the gap and above the vibrations, and the polarisability is by Clausius and Mossotti's relation. A single permittivity is a mean over directions, and the single index and the reflectance follow from the mean electronic permittivity. The principal indices are listed lowest first, and the birefringence is their spread.", "Tensors have x along a and y in the plane of a and b, and a Born tensor is that of the atom at its site's listed position, with a row for each direction of the field.", "The listed frequencies are harmonic, at Γ and transverse, with each degenerate set given once. Stability away from Γ wasn't calculated.", "The static permittivity is for a cell that keeps its shape, so it leaves out any part from a piezoelectric strain.", "The remaining notes are on the crystal's structure and ground state.", "The gap in r²SCAN is typically 20 to 30% too narrow, by our tests."], "caution": "Some of these results are doubtful; see the notes after them.", "structure": {"cell": {"a": 4.177, "c": 8.429}, "sites": [["Be", "4a", 0, 0, 0], ["Ge", "4b", 0, 0, 0.5], ["N", "8d", 0.2321, 0.25, 0.125]], "relaxed_in": "r²SCAN", "starting_structure": "a calculated one from the Alexandria database"}, "values": {"static_permittivity": 9.12, "electronic_permittivity": 4.93, "ionic_permittivity": 4.19, "refractive_index": 2.22, "principal_refractive_indices": [2.212, 2.212, 2.233], "birefringence": 0.021, "reflectance_below_the_gap": 0.143, "electronic_polarisability_Å3_per_formula_unit": 4.98, "static_permittivity_tensor": [[8.93, 0, 0], [0, 8.93, 0], [0, 0, 9.49]], "electronic_permittivity_tensor": [[4.89, 0, 0], [0, 4.89, 0], [0, 0, 4.99]], "born_charges_e": [{"site": "Be", "mean": 1.76, "tensor": [[1.8, 0.23, 0], [-0.23, 1.8, 0], [0, 0, 1.66]]}, {"site": "Ge", "mean": 3.1, "tensor": [[2.99, -0.36, 0], [0.36, 2.99, 0], [0, 0, 3.33]]}, {"site": "N", "mean": -2.43, "tensor": [[-2.32, 0, 0], [0, -2.48, 0.14], [0, 0.09, -2.5]]}], "infrared_active_frequencies_cm-1": [268, 398, 472, 608, 626, 666, 687, 741, 772], "permittivity_that_each_adds": [0.03, 0.37, 0.58, 0.02, 0.01, 0.84, 1.26, 0.79, 0.29], "other_optical_frequencies_cm-1": [324, 630, 670, 692, 744, 786], "highest_polar_longitudinal_frequency_cm-1": 924}, "ground_state": {"method": "r²SCAN", "program": "dft", "energy_above_hull_meV_per_atom": 0, "magnetic_order": "none"}, "notes_on_the_results": {"notes": ["The k-mesh may be coarse for the vibrations. It wasn't refined further, since a small error in their forces would change the static permittivity by under 4%.", "Of the 4.19 that the ions add to the mean permittivity, 1.26 comes from the vibration at 687 cm⁻¹ (kinetic energy 50% N and 48% Be), 0.84 from that at 666 cm⁻¹ (56% Be and 44% N) and 0.79 from that at 741 cm⁻¹ (83% N and 12% Be). The lowest vibration that adds 0.1 or more is at 398 cm⁻¹ (38% N, 34% Be and 28% Ge), and adds 0.37. The polar vibrations' mean frequency, weighted by what each adds and taken over inverse squares, is 601 cm⁻¹.", "The lowest optical vibration's kinetic energy is 90% Ge, and the highest one's 100% N."]}, "run_times": {"this_property": ["r²SCAN DFPT Γ-point phonons, permittivity and Born charges with their ground state (8 atoms, 128 k-points, further k-points of its own for the field's response): 21 s on 4 vCPUs (AMD EPYC)."]}}